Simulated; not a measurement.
{"formula": "Ba3NiTa2O9", "space_group": "P-3m1", "property": "the electronic and static permittivities, Born charges and optical vibrations at Γ", "method": {"name": "the dielectric response, starting from the crystal as relaxed in PBE+U (U = 6.2 eV on Ni)", "program": "our DFT code", "run_in": "PBE+U", "as_run": ["Our DFT code calculated the response to a field and the vibrations at Γ by perturbation theory in PBE+U, for the relaxed crystal, in its magnetic order and averaged over that order's domains."], "by_quantity": ["birefringence: PBE+U, of the electrons alone, at long wavelengths; in size", "refractive index: PBE+U, of the electrons alone, at long wavelengths"], "in_general": "Perturbation theory gives the electronic permittivity and, except in most magnets, the Born charges. Where it can't take the ground state's functional, another stands in. Harmonic vibrations give the ions' part. Against measurements, r²SCAN's electronic permittivity was typically 5% off (HSE06's 2%), at worst 31% high or 66% low, and the top frequency 3%. Across 120 crystals, r²SCAN's static permittivity was typically 4% off below 20, and 21% above. Our DFT code gives the electrons' response and force constants. A repeat uses VASP. Our own scripts take slopes where runs give only forces or Berry phases, impose symmetry and sum rules, find the modes, and apply Gonze and Lee's formulas."}, "notes": ["Our DFT code calculated the response to a field and the vibrations at Γ by perturbation theory in PBE+U, for the relaxed crystal, in its magnetic order and averaged over that order's domains."], "values": {"electronic_permittivity": 4.83, "static_permittivity": 32.6, "refractive_index": 2.199, "birefringence": 0.019, "lowest_optical_vibration_at_Γ_in_cm⁻¹": 89, "highest_vibration_at_Γ_without_the_longitudinal_shift_in_cm⁻¹": 782, "highest_vibration_at_Γ_with_the_longitudinal_shift_in_cm⁻¹": 783}, "structure": {"cell": {"a": 5.813, "c": 7.151}, "sites": [["Ba", "1a", 0, 0, 0], ["Ba", "2d", "1/3", "2/3", 0.3383], ["Ni", "1b", 0, 0, 0.5], ["Ta", "2d", "1/3", "2/3", 0.8238], ["O", "3e", 0.5, 0, 0], ["O", "6i", 0.1719, 0.8281, 0.6759]], "relaxed_in": "PBE+U (U = 6.2 eV on Ni)", "starting_structure": "a measured one from the Crystallography Open Database"}, "notes_on_the_results": {"notes": ["Electronic permittivity ε∞, with the ions held: 4.86 in the plane of a and b and 4.78 along c, with a mean of 4.83. Well below the gap and above the vibrations, the mean gives a refractive index of 2.199, and the birefringence is 0.019, with the lower index for a field along c.", "Born charges in e, as means over directions: Ba1 +2.79 (principal values +2.31, +3.02 and +3.02), Ba2 +2.83, Ni +2.72, Ta +6.62, O1 −2.97 (principal values −5.20, −1.89 and −1.83), O2 −2.58 (principal values −3.94, −1.91 and −1.90).", "Static permittivity, with the ions free and the cell held: 35.2 in the plane of a and b and 27.3 along c, with a mean of 32.6. Of the 27.7 that the ions add to the mean, 11.5 comes from the vibration at 203 cm⁻¹ (kinetic energy 71% O and 28% Ta), 4.42 from that at 120 cm⁻¹ (64% Ba, 16% Ta and 14% O) and 2.67 from that at 268 cm⁻¹ (62% O and 32% Ta). The lowest vibration that adds 0.1 or more is at 89 cm⁻¹ (91% Ba), and adds 0.20. The polar vibrations' mean frequency, weighted by what each adds and taken over inverse squares, is 166 cm⁻¹.", "Optical vibrations at Γ, without the longitudinal shift, run from 89 to 782 cm⁻¹, and number 42. The lowest one's kinetic energy is 91% Ba, and the highest one's 100% O. With the field that a long polar wave brings, the highest frequency in any direction is 783 cm⁻¹."]}, "run_times": {"this_calculation": ["Our DFT code, PBE+U DFPT Γ-point phonons, permittivity and Born charges with their ground state (30 atoms, 24 k-points, 160-point k-mesh for the field's response in a reduced basis, spin-polarised): 16 min on 32 vCPUs (AMD EPYC)."]}}